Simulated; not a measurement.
{"formula": "BaAl2Ge2", "space_group": "Pnma", "property": "Seebeck coefficient against doping and temperature", "of": {"carriers": "electrons"}, "method": {"name": "Boltzmann equation at a constant relaxation time, on HSE06's bands with spin–orbit coupling, as our own script fitted them to its levels and r²SCAN's", "program": "The DFT code and BoltzTraP2 26.3.1", "known_error": "In our tests on five undoped semimetals at 300 K, it had the wrong sign in two, and missed the measured coefficients by 8 to 79 μV/K, while it gave another, Fe₂VAl, a false gap of about 1 eV. In later tests with the DFT code on ScAs and WSi₂, whose bands overlap by over 1 eV, it had the right signs, and missed their small coefficients by up to 7 μV/K. Our only test on a doped crystal whose bands overlap by over 0.1 eV in r²SCAN was Cu₃SbSe₄, which is really a semiconductor, and there it missed measured coefficients by up to 370 μV/K."}, "notes": ["BoltzTraP2 interpolated the bands from 504 k-points that symmetry leaves distinct, and misses further points near the edges by about 3 meV.", "Each mass is that of one parabolic band with as many electrons and the same conductivity or Seebeck coefficient. Those are of the electrons alone, and count the undoped crystal's own among them.", "The values without an axis are for grains of all orientations side by side.", "While one sign of carrier conducts, the coefficient depends on how the relaxation time changes with energy, and not on its length. The second set of values has scattering in proportion to the density of states, which in doped crystals missed measurements by more, nearly always falling short, and sometimes had the wrong sign. Among undoped semimetals it had the measured sign in CoSi, NbP, NbAs, TaAs and ScAs, but on r²SCAN's bands not in Fe₂VAl.", "Doping only moves the Fermi level in the static crystal's bands, which is crude at 10²¹ per cm³. Phonon drag and polarons are left out, and whether the crystal can be so doped or so heated isn't calculated."], "caution": "Some of these results are doubtful; see the notes after them.", "values": {"net_doping_per_cm3": [1e+18, 1e+19, 1e+20, 1e+21], "seebeck_coefficient_microvolt_per_K": {"300 K": [-9, -14, -50, -15], "600 K": [-25, -30, -66, -31], "900 K": [-30, -34, -67, -49]}, "seebeck_coefficient_with_scattering_by_density_of_states_microvolt_per_K": {"300 K": [-38, -41, -30, 1], "600 K": [-49, -50, -52, 3], "900 K": [-52, -53, -60, -1]}, "seebeck_coefficient_by_axis_microvolt_per_K": {"a": {"300 K": [-19, -23, -31, -11], "600 K": [7, 3, -21, -28], "900 K": [42, 38, 10, -46]}, "b": {"300 K": [-12, -17, -58, -16], "600 K": [-56, -60, -88, -33], "900 K": [-80, -83, -103, -49]}, "c": {"300 K": [38, 28, -60, -6], "600 K": [44, 35, -48, -24], "900 K": [47, 41, -17, -50]}}, "conductivity_over_relaxation_time_1e18_per_ohm_m_s": {"300 K": [8.3, 8.4, 12, 69], "600 K": [11, 11, 14, 67], "900 K": [15, 15, 17, 65]}, "conductivity_over_relaxation_time_by_axis_1e18_per_ohm_m_s": {"a": {"300 K": [7.5, 7.6, 11, 20], "600 K": [9.6, 9.7, 11, 20], "900 K": [12, 12, 12, 20]}, "b": {"300 K": [15, 15, 22, 160], "600 K": [20, 20, 27, 160], "900 K": [27, 27, 34, 150]}, "c": {"300 K": [2.7, 2.6, 3.3, 21], "600 K": [4.3, 4.3, 4.6, 21], "900 K": [6.5, 6.5, 6.5, 21]}}, "undoped_seebeck_coefficient_microvolt_per_K": {"300 K": -8, "600 K": -24, "900 K": -29}, "undoped_seebeck_coefficient_with_scattering_by_density_of_states_microvolt_per_K": {"300 K": -38, "600 K": -49, "900 K": -52}, "undoped_seebeck_coefficient_by_axis_microvolt_per_K": {"a": {"300 K": -18, "600 K": 8, "900 K": 42}, "b": {"300 K": -11, "600 K": -55, "900 K": -80}, "c": {"300 K": 39, "600 K": 45, "900 K": 48}}, "undoped_conductivity_over_relaxation_time_1e18_per_ohm_m_s": {"300 K": 8.3, "600 K": 11, "900 K": 15}, "undoped_conductivity_over_relaxation_time_by_axis_1e18_per_ohm_m_s": {"a": {"300 K": 7.4, "600 K": 9.6, "900 K": 12}, "b": {"300 K": 15, "600 K": 20, "900 K": 27}, "c": {"300 K": 2.7, "600 K": 4.3, "900 K": 6.5}}, "undoped_carriers_of_each_sign_per_cm3": {"300 K": 3.8e+19, "600 K": 6.4e+19, "900 K": 1e+20}, "fermi_level_above_the_conduction_band_bottom_eV": {"300 K": [0.08, 0.09, 0.16, 0.57], "600 K": [0.09, 0.1, 0.16, 0.57], "900 K": [0.1, 0.11, 0.16, 0.55]}, "conductivity_mass_in_electron_masses": {"300 K": [0.22, 0.22, 0.25, 0.41], "600 K": [0.26, 0.26, 0.28, 0.42], "900 K": [0.29, 0.3, 0.31, 0.43]}, "seebeck_mass_in_electron_masses": {"300 K": [0.45, 0.45, 0.48, 0.48], "600 K": [0.48, 0.49, 0.51, 0.52], "900 K": [0.52, 0.52, 0.53, 0.55]}, "highest_power_factor_over_relaxation_time_1e10_W_per_m_K2_s": {"300 K": 3.9, "600 K": 12, "900 K": 20}, "doping_at_that_power_factor_per_cm3": {"300 K": 2e+20, "600 K": 3e+20, "900 K": 4e+20}, "seebeck_coefficient_at_that_power_factor_microvolt_per_K": {"300 K": -46, "600 K": -66, "900 K": -76}, "overlap_of_these_bands_eV": 0.13}, "structure": {"cell": {"a": 10.271, "b": 4.272, "c": 10.99}, "sites": [["Ba", "4c", 0.2484, 0.25, 0.1752], ["Al", "4c", 0.0411, 0.25, 0.8833], ["Al", "4c", 0.1003, 0.25, 0.4528], ["Ge", "4c", 0.3527, 0.25, 0.4594], ["Ge", "4c", 0.4769, 0.25, 0.843]], "relaxed_in": "r²SCAN", "starting_structure": "a measured one from the Crystallography Open Database"}, "ground_state": {"method": "r²SCAN", "program": "dft", "energy_above_hull_meV_per_atom": 0, "magnetic_order": "none"}, "notes_on_the_results": {"notes": ["The bands are r²SCAN's, corrected by a fit to HSE06's own levels at 48 k-points. Near the edges the fit misses a point that is left out of it by about 8 meV, on average.", "The bands have an overlap of 0.13 eV, against an overlap of 0.14 eV in r²SCAN with spin–orbit coupling. A narrow gap or an overlap can change much with the method, and these results with it. HSE06 was made self-consistent on a thin k-mesh, which can widen a narrow gap by about 0.05 eV.", "Within 0.3 eV of their bottom, the conduction bands have minima at a point near k = (0.25, 0, 0.03) (2 valleys). Here k is in the reciprocal axes of the conventional cell. Valleys with a barrier of under 15 meV between them count as one.", "If the real crystal has a gap, even HSE06 may leave it too narrow or closed, since the structure was relaxed without one, which can move the bonds that set it.", "The undoped crystal's own electrons and holes change the coefficient by 10 μV/K or more up to 10²⁰ per cm³ at 300 K, up to 10²⁰ at 600 K and up to 10²⁰ at 900 K, and the second set's often at heavier doping and lower temperature too. Those values hang on the overlap, and on giving electrons and holes the same relaxation time.", "The undoped values hang on the overlap, and the coefficient above all on the assumption that electrons and holes have the same relaxation time.", "The highest power factor is sought among the dopings of 10¹⁷ to 10²¹ per cm³ that give the coefficient the carriers' own sign, and leave the Fermi level within 0.5 eV of the overlap. At 300, 600 and 900 K its coefficient is under 100 μV/K in size, so the carriers' own conduction of heat would leave a poor thermoelectric.", "The remaining notes are on the crystal's structure and ground state.", "The ground state's bands, in r²SCAN, touch or overlap only slightly, and that functional can close a real gap."]}, "run_times": {"this_property": ["r²SCAN+SOC single point with band energies, 12 runs (20 atoms, 108 k-points): from 29 s (bands at 6 k-points) to 1.9 min (bands at 64 k-points) on 16 vCPUs (AMD EPYC), summing to 16 min.", "Gaussian-process model of a hybrid's correction to the bands, 4 runs: 3 s each on 4 vCPUs (AMD EPYC), summing to 12 s.", "HSE06+SOC single point with band energies, 4 runs (20 atoms, 8 k-points, light settings): from 96 s (bands at 9 k-points) to 2.1 min (bands at 12 k-points) on 32 vCPUs (AMD EPYC), summing to 7.3 min.", "BoltzTraP2, band interpolation and Boltzmann transport (20 atoms, 15 bands, 504 irreducible k-points): 9 s on 4 vCPUs (AMD EPYC).", "BoltzTraP2, band interpolation and search for valleys (20 atoms, 15 bands, 504 irreducible k-points): 7 s on 4 vCPUs (AMD EPYC).", "Together these used 8.1 vCPU-hours."]}}